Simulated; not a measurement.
{"material": "amorphous SiO₂/largely crystalline HfO₂ with an oxide layer of 75% Ta and 25% Sn", "family": "dipole layers between amorphous silica and largely crystalline hafnia", "design": {"dopant": "Ta", "codopant": "Sn", "share": 25}, "added_cations_1e14_per_cm2": {"Sn": 1.81, "Ta": 5.44}, "method": "Learned potentials made this structure. NEP89 quenched the two films, and PET-MAD relaxed them, and then, with every mass set to 25 u, melted the middle of the stack at 5000 K, held it at 3200 K for 4.5 ps, cooled it to 1400 K in 9 ps and then to 100 K, and relaxed it. r²SCAN at 500 eV (PAW, Γ point, dipole correction) then relaxed it for up to 12 steps, towards 0.12 eV/Å. Atoms tagged 0 stayed where the potentials put them, and those tagged 2 moved as one body. The undoped stacks' and crystalline oxides' values were calculated beforehand in the DFT code, with the same PAW files. A threshold shift is the vacuum step of a blank, which is the same stack with a layer of HfO₂, less this stack's.", "check_against_measurements": "This method missed its check: for six elements, differences between mean shifts were 0.32 V off, where 0.25 was allowed and predicting no change gives 0.44. That supports a large change's direction, and not its size. The other quantities are unchecked. No measured shift was compared for Sn.", "limits": "There is no silicon channel, gate metal or fixed charge, and the layer was put at the interface by hand. The potentials have no explicit long-range electrostatics. PET-MAD's energies favour large dipoles more than r²SCAN's do, so it probably exaggerates differences between layers. The slab's free faces can set its gap. The melt's height is fixed by an assumed volume for each oxide, which the added thickness mostly repeats.", "note": "This is one small glass. Its step scatters from glass to glass by 0.6 to 1.2 V, depending on the layer, so only the mean of many is a prediction. A state's shares are as the DFT code divides it among the atoms, and another division would give other shares.", "zero_of_the_shifts": "The blank only adds HfO₂ to HfO₂, which should shift nothing, yet its vacuum step lies 0.26 ± 0.05 V from that of the stack with no layer, for an unknown cause. So the zero of these shifts is unsure by about that much, and those from the blank were mostly more negative than the measured ones. This layer's mean shift is negative from the blank and positive from the stack with no layer, so the calculation doesn't show which way it moves a threshold.", "threshold_shift_of_all_cells_V": {"mean": -0.155, "standard_error": 0.073, "cells": 118, "mean_from_the_stack_with_no_layer": 0.145}, "left_out_of_the_mean_because": "the gap was under 0.2 eV", "r2SCAN": {"vacuum_step_hafnia_less_silica_eV": -0.707, "slab_gap_eV": 0.016, "highest_filled_state_shares": {"Si": 0.03, "O": 0.54, "Hf": 0.0, "Ta": 0.01, "Sn": 0.42}, "lowest_empty_state_shares": {"Si": 0.0, "O": 0.92, "Hf": 0.04, "Ta": 0.0, "Sn": 0.03}, "threshold_shift_V": -1.071, "largest_force_left_eV_per_angstrom": 0.149, "dopants": {"Sn": {"effective_coordination_number": 3.12, "oxygen_bond_angstrom": 1.988, "share_of_its_oxygens_on_Si": 0.71, "share_of_its_oxygens_on_Hf": 0.14}, "Ta": {"effective_coordination_number": 5.03, "oxygen_bond_angstrom": 1.942, "share_of_its_oxygens_on_Si": 0.21, "share_of_its_oxygens_on_Hf": 0.66}}, "Si_O_Si_bridges": 42, "oxygens_on_one_Si": 12, "O_O_bonds": 0}, "structure_from_the_learned_potentials": {"cell_angstrom": [10.5, 10.5, 30.0], "elements": "Si O O Si O O O O O O O O O O Si O O O O Si O Si O Si O O O Si O O Si O Si Si O O O O O Si O O Si Si Si Si Si O O O O O O Si Si O O O Si Si Si Si O O O O O O Si Si O O O O O Hf O O Hf Hf O O O Hf Hf O Hf O Hf O O Hf O O O O O O O O O O Hf Hf O Hf O Hf Hf Hf O O Hf O O O O O O O O Hf O O O O O O Hf O O Hf O Hf Hf O Hf O Hf Hf Hf O O O O O O O O O Ta O O O Sn Ta O O O O O O O Ta O Ta O Sn O Ta Ta", "tags": "011000001100101101111111010100100110011011101011111001101100001100000110122221121212221222111222221221211121111121112211121121211222111122212122111111111111111111111111111", "positions_angstrom": [[5.218, 5.362, 8.202], [8.009, 9.18, 14.706], [8.657, 3.589, 9.392], [4.324, 3.213, 6.313], [1.137, 1.319, 6.128], [6.629, 0.207, 6.331], [0.399, 10.289, 8.283], [4.559, 6.758, 7.643], [3.131, 4.427, 10.203], [2.12, 3.209, 15.531], [2.836, 3.386, 5.671], [2.194, 7.564, 6.859], [6.449, 6.893, 12.113], [7.838, 1.337, 8.448], [1.95, 3.445, 9.564], [9.257, 5.788, 10.587], [4.456, 1.588, 6.442], [8.852, 9.398, 9.683], [3.918, 6.794, 11.412], [1.06, 0.44, 14.154], [5.436, 5.456, 9.766], [4.429, 9.751, 9.641], [3.407, 10.407, 10.71], [6.003, 1.718, 11.755], [0.028, 6.51, 5.71], [9.354, 7.322, 13.395], [10.154, 7.907, 7.864], [9.138, 8.928, 13.59], [5.563, 3.87, 5.437], [4.366, 4.037, 7.735], [2.92, 1.212, 11.544], [4.326, 9.26, 6.49], [7.028, 4.199, 6.138], [9.65, 4.836, 9.337], [0.792, 8.404, 10.26], [3.38, 8.829, 8.855], [7.637, 2.713, 6.347], [5.411, 8.697, 10.4], [6.536, 2.195, 13.191], [1.472, 2.885, 6.407], [5.128, 4.635, 12.2], [0.062, 9.652, 13.858], [5.205, 7.852, 11.768], [0.607, 7.782, 6.54], [6.368, 5.46, 12.955], [0.201, 0.11, 6.661], [8.237, 10.306, 10.899], [6.551, 2.626, 10.511], [1.948, 0.863, 12.815], [8.921, 6.719, 18.673], [4.93, 8.771, 13.059], [1.792, 2.91, 7.999], [9.182, 0.542, 6.35], [4.326, 5.239, 10.931], [7.962, 2.244, 9.782], [9.522, 5.233, 7.76], [6.641, 0.244, 11.272], [2.063, 2.15, 10.53], [10.381, 8.952, 9.096], [7.81, 1.194, 6.846], [5.103, 0.162, 6.883], [3.623, 8.076, 7.429], [0.634, 4.333, 9.73], [8.638, 9.492, 12.196], [5.194, 0.178, 8.491], [0.514, 9.245, 5.826], [6.644, 5.122, 7.434], [0.252, 3.848, 5.934], [9.777, 5.136, 6.173], [6.262, 1.924, 14.794], [0.406, 5.167, 16.629], [8.309, 4.967, 5.451], [2.036, 0.721, 19.193], [5.522, 8.448, 22.739], [5.524, 5.729, 22.554], [2.026, 6.984, 24.136], [2.025, 5.73, 22.554], [3.319, 9.256, 17.767], [1.975, 7.787, 20.477], [5.52, 1.728, 24.128], [7.314, 4.13, 20.96], [3.771, 0.435, 24.492], [3.794, 6.797, 20.673], [7.272, 9.566, 23.025], [0.273, 4.321, 23.042], [2.02, 3.203, 22.746], [5.597, 6.118, 16.412], [7.269, 2.875, 24.562], [9.019, 1.728, 24.13], [9.022, 3.206, 22.749], [5.691, 4.108, 19.073], [3.655, 3.069, 16.749], [5.469, 0.51, 14.876], [7.271, 8.13, 24.558], [2.016, 0.48, 22.541], [9.026, 5.734, 22.56], [9.019, 0.481, 22.541], [2.024, 8.45, 22.738], [0.342, 9.282, 21.0], [0.27, 2.875, 24.563], [5.521, 0.477, 22.54], [5.684, 1.372, 18.961], [3.772, 4.318, 23.034], [2.056, 2.589, 20.413], [2.681, 3.489, 18.673], [5.46, 7.95, 20.343], [3.774, 8.132, 24.557], [3.845, 5.262, 19.226], [9.126, 2.893, 20.467], [0.358, 6.613, 18.029], [5.571, 9.434, 18.989], [4.024, 5.073, 17.05], [5.523, 6.982, 24.137], [0.952, 6.092, 12.134], [1.039, 7.715, 16.374], [9.667, 2.916, 16.782], [7.269, 0.434, 24.497], [3.776, 5.687, 24.509], [3.762, 4.048, 20.931], [0.216, 1.584, 20.629], [0.112, 10.482, 17.138], [3.773, 9.566, 23.021], [7.432, 1.636, 20.693], [0.22, 6.813, 20.444], [7.273, 5.687, 24.515], [3.653, 9.301, 20.704], [9.023, 8.453, 22.747], [5.417, 8.04, 16.089], [0.132, 0.018, 19.374], [5.523, 3.202, 22.743], [0.28, 5.688, 24.518], [2.019, 1.728, 24.129], [7.173, 9.245, 20.954], [5.656, 2.7, 20.527], [7.309, 0.102, 19.292], [3.753, 1.237, 17.398], [0.274, 9.568, 23.023], [0.268, 0.433, 24.498], [9.025, 6.985, 24.143], [8.986, 7.812, 20.517], [7.272, 4.32, 23.04], [0.092, 1.562, 14.83], [3.77, 2.876, 24.558], [0.277, 8.131, 24.556], [1.061, 8.641, 18.724], [10.234, 4.417, 13.858], [0.382, 3.956, 20.94], [9.07, 1.39, 18.718], [4.379, 1.835, 11.892], [7.607, 0.06, 17.231], [1.718, 9.344, 16.864], [8.808, 4.129, 18.963], [8.953, 9.321, 19.226], [2.13, 6.303, 18.885], [6.014, 9.188, 14.695], [0.312, 3.686, 15.512], [8.871, 1.31, 10.766], [7.772, 1.851, 15.378], [7.852, 4.887, 12.791], [3.877, 1.567, 20.565], [5.431, 6.621, 18.692], [7.224, 5.386, 17.167], [5.926, 5.751, 14.47], [9.016, 1.119, 16.661], [7.218, 6.751, 20.484], [9.664, 5.7, 12.514], [5.297, 2.979, 15.552], [1.795, 7.959, 11.982], [2.1, 10.306, 15.234], [7.384, 5.327, 19.064], [4.018, 0.25, 19.006]]}, "structure_after_r2SCAN": {"cell_angstrom": [10.5, 10.5, 30.0], "elements": "Si O O Si O O O O O O O O O O Si O O O O Si O Si O Si O O O Si O O Si O Si Si O O O O O Si O O Si Si Si Si Si O O O O O O Si Si O O O Si Si Si Si O O O O O O Si Si O O O O O Hf O O Hf Hf O O O Hf Hf O Hf O Hf O O Hf O O O O O O O O O O Hf Hf O Hf O Hf Hf Hf O O Hf O O O O O O O O Hf O O O O O O Hf O O Hf O Hf Hf O Hf O Hf Hf Hf O O O O O O O O O Ta O O O Sn Ta O O O O O O O Ta O Ta O Sn O Ta Ta", "tags": "011000001100101101111111010100100110011011101011111001101100001100000110122221121212221222111222221221211121111121112211121121211222111122212122111111111111111111111111111", "positions_angstrom": [[5.218, 5.362, 8.202], [8.431, 9.222, 14.688], [8.775, 3.547, 9.437], [4.324, 3.213, 6.313], [1.137, 1.319, 6.128], [6.629, 0.207, 6.331], [0.399, 10.289, 8.283], [4.559, 6.758, 7.643], [3.161, 4.459, 10.211], [2.34, 2.922, 15.189], [2.836, 3.386, 5.671], [2.194, 7.564, 6.859], [6.587, 6.778, 11.941], [7.838, 1.337, 8.448], [2.017, 3.456, 9.536], [9.365, 5.829, 10.522], [4.456, 1.588, 6.442], [8.859, 9.363, 9.661], [4.013, 6.778, 11.469], [1.216, 0.199, 13.903], [5.468, 5.461, 9.755], [4.498, 9.7, 9.616], [3.531, 10.361, 10.721], [6.077, 1.705, 11.691], [0.028, 6.51, 5.71], [9.343, 7.157, 13.337], [10.154, 7.907, 7.864], [9.32, 8.776, 13.421], [5.563, 3.87, 5.437], [4.366, 4.037, 7.735], [3.041, 1.208, 11.454], [4.326, 9.26, 6.49], [7.028, 4.199, 6.138], [9.716, 4.817, 9.307], [0.796, 8.419, 10.272], [3.38, 8.829, 8.855], [7.637, 2.713, 6.347], [5.478, 8.623, 10.339], [6.722, 2.164, 13.082], [1.472, 2.885, 6.407], [5.217, 4.561, 12.144], [0.362, 9.342, 13.4], [5.37, 7.804, 11.736], [0.607, 7.782, 6.54], [6.502, 5.378, 12.82], [0.201, 0.11, 6.661], [8.237, 10.267, 10.869], [6.606, 2.632, 10.462], [2.019, 0.829, 12.646], [9.472, 6.412, 18.509], [5.254, 8.713, 13.052], [1.792, 2.91, 7.999], [9.182, 0.542, 6.35], [4.387, 5.22, 10.93], [8.024, 2.218, 9.777], [9.522, 5.233, 7.76], [6.648, 0.22, 11.176], [2.195, 2.132, 10.438], [10.381, 8.952, 9.096], [7.81, 1.194, 6.846], [5.103, 0.162, 6.883], [3.623, 8.076, 7.429], [0.704, 4.35, 9.746], [8.57, 9.395, 12.162], [5.194, 0.178, 8.491], [0.514, 9.245, 5.826], [6.644, 5.122, 7.434], [0.252, 3.848, 5.934], [9.777, 5.136, 6.173], [6.52, 1.883, 14.682], [0.696, 5.024, 16.146], [8.309, 4.967, 5.451], [2.359, 0.49, 18.904], [5.857, 8.18, 22.438], [5.858, 5.461, 22.253], [2.36, 6.716, 23.835], [2.359, 5.462, 22.253], [3.658, 9.036, 17.48], [2.318, 7.598, 20.226], [5.855, 1.46, 23.827], [7.641, 3.873, 20.647], [4.105, 0.167, 24.191], [4.083, 6.55, 20.414], [7.606, 9.298, 22.724], [0.607, 4.053, 22.741], [2.354, 2.935, 22.445], [5.815, 6.002, 16.267], [7.604, 2.607, 24.261], [9.354, 1.46, 23.829], [9.357, 2.938, 22.448], [5.989, 3.934, 18.783], [3.849, 2.901, 16.484], [5.786, 0.443, 14.78], [7.606, 7.862, 24.257], [2.35, 0.212, 22.24], [9.361, 5.466, 22.259], [9.354, 0.213, 22.24], [2.359, 8.182, 22.437], [0.756, 9.165, 20.687], [0.604, 2.607, 24.262], [5.855, 0.209, 22.239], [6.016, 1.182, 18.635], [4.107, 4.05, 22.734], [2.42, 2.308, 20.136], [2.969, 3.247, 18.4], [5.74, 7.726, 20.053], [4.108, 7.864, 24.256], [4.093, 5.049, 18.968], [9.395, 2.627, 20.149], [0.742, 6.436, 17.568], [5.892, 9.233, 18.72], [4.197, 4.92, 16.816], [5.858, 6.714, 23.836], [1.065, 6.181, 12.163], [1.462, 7.561, 15.981], [10.137, 2.659, 16.581], [7.604, 0.166, 24.196], [4.11, 5.419, 24.208], [4.09, 3.776, 20.628], [0.55, 1.394, 20.391], [0.418, 10.275, 16.87], [4.108, 9.298, 22.72], [7.736, 1.382, 20.416], [0.55, 6.798, 20.675], [7.608, 5.419, 24.214], [3.975, 9.055, 20.403], [9.358, 8.185, 22.446], [5.822, 7.94, 15.991], [0.441, -0.177, 19.055], [5.857, 2.934, 22.442], [0.615, 5.42, 24.217], [2.354, 1.46, 23.828], [7.51, 8.952, 20.648], [5.967, 2.477, 20.219], [7.623, -0.138, 19.012], [4.031, 1.04, 17.077], [0.609, 9.3, 22.722], [0.602, 0.165, 24.197], [9.36, 6.717, 23.842], [9.253, 7.582, 20.24], [7.606, 4.052, 22.739], [0.121, 1.188, 14.566], [4.105, 2.608, 24.257], [0.612, 7.863, 24.255], [1.346, 8.383, 18.415], [10.42, 4.118, 13.5], [0.688, 3.744, 20.597], [9.382, 1.164, 18.453], [4.465, 1.846, 11.87], [7.908, -0.153, 16.964], [2.051, 9.182, 16.599], [9.086, 3.84, 18.622], [9.29, 9.099, 18.953], [2.264, 6.006, 18.726], [6.402, 9.147, 14.659], [0.562, 3.458, 15.187], [8.904, 1.259, 10.772], [8.025, 1.86, 15.277], [7.983, 4.781, 12.652], [4.222, 1.302, 20.269], [5.605, 6.458, 18.412], [7.519, 5.307, 16.916], [6.106, 5.685, 14.328], [9.307, 0.917, 16.362], [7.518, 6.492, 20.108], [9.766, 5.573, 12.404], [5.546, 2.933, 15.411], [1.928, 7.944, 11.852], [2.314, 10.109, 14.93], [7.698, 5.046, 18.773], [4.358, 0.053, 18.673]]}, "run_times": ["melt and quench of 2 cells with the learned potential PET-MAD, 64 runs (171 atoms): 2,475 to 5,397 s each on 4 vCPUs (AMD EPYC, Intel Xeon).", "r²SCAN relaxation, 128 runs (171 atoms): 139 to 2,448 s each on 16 vCPUs (AMD EPYC, Intel Xeon).", "HSE06 single point, 4 runs (171 atoms): 484 to 1,053 s each on 16 vCPUs (AMD EPYC, Intel Xeon)."]}